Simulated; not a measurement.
{"material": "amorphous Ge₃₀Si₁₆S₅₄", "family": "chalcogenide glasses", "design": {"Ge": 30, "As": 0, "Sb": 0, "Si": 16, "Ga": 0, "chalcogens": {"S": 100}}, "nominal_atomic_percent": {"Ge": 30, "Si": 16, "S": 54.0}, "method": "A learned potential (a NEP fitted to r²SCAN-D3) cooled 16 melts of about 400 atoms from 1400 K at 0.5 K/ps in LAMMPS. The melts were cooled under 0.1 GPa, which was then released. The densities and neighbours are the potential's, at 300 K, over the 16 that stayed amorphous. The mean coordination counts an atom's neighbours, which lie within 1.18 times the sum of the covalent radii. The neighbours are counted in the same way. The rest are means over small cells, which the potential quenched faster. r²SCAN-D3 in the DFT code relaxed the atoms without spin, in a cell whose volume the potential had set, and HSE06 was run on the result. A gap lies between a cell's highest filled and lowest empty levels at Γ. The gap without tail states leaves about four orbitals per hundred atoms out of each band. The formation energy is from the elements' crystals, with no correction. The quench is many orders of magnitude faster than any real melt's, and the glass has no hydrogen or pores, so a deposited film may be denser or lighter. This composition may crystallise or unmix when it is really melted. In tests r²SCAN-D3 lowered the potential's resting cells by 20 to 75 meV/atom, so the potential's structures are approximate.", "check_against_measurements": {"summary": "This method's density was compared with 44 bulk chalcogenide glasses. It was 5% low on average and 12% low at worst, and a change between any two was off by 4.4% (root mean square). Between like glasses of one series it did no better than keeping the volume of an atom constant. The error follows the composition, for a reason that is unchecked. Ge–As–Se glasses with at most 25% Ge and at least 60% Se were 6 to 10% too light and GeS₂ 12%, while selenides with 33 to 40% Ge were within 2%, glasses with Ga within about 3%, and tellurides 0 to 5% too light. The number density is the same quantity over the known mean mass, so it has the same errors. No deposited film was compared, and nor was any gap, formation energy or coordination number.", "properties": {"density": {"bar": "met", "least_change_taken_as_resolved": "13%"}, "number density": {"bar": "met", "least_change_taken_as_resolved": "13%"}}}, "density_g_per_cm3": {"mean": 2.659, "standard_error": 0.017}, "atoms_per_nm3": {"mean": 36.732, "standard_error": 0.24}, "mean_coordination": {"mean": 2.871, "standard_error": 0.003}, "formation_energy_ev_per_atom": {"mean": -0.353, "standard_error": 0.006}, "r2scan_gap_ev": {"mean": 0.829, "standard_error": 0.156}, "r2scan_gap_without_tail_states_ev": {"mean": 1.991, "standard_error": 0.08}, "hse06_gap_ev": {"mean": 1.141, "standard_error": 0.191}, "hse06_gap_without_tail_states_ev": {"mean": 2.448, "standard_error": 0.084}, "each_glass_density_g_per_cm3": [2.674, 2.702, 2.483, 2.613, 2.717, 2.679, 2.534, 2.615, 2.632, 2.692, 2.728, 2.706, 2.675, 2.735, 2.665, 2.694], "neighbours": {"Ge": {"Ge": {"number": 1.919, "distance_angstrom": 2.52}, "Si": {"number": 0.009, "distance_angstrom": 2.426}, "S": {"number": 1.683, "distance_angstrom": 2.345}}, "Si": {"Ge": {"number": 0.018, "distance_angstrom": 2.426}, "Si": {"number": 0.037, "distance_angstrom": 2.564}, "S": {"number": 3.98, "distance_angstrom": 2.132}}, "S": {"Ge": {"number": 0.935, "distance_angstrom": 2.345}, "Si": {"number": 1.179, "distance_angstrom": 2.132}}}, "small_cells": {"asked": 6, "relaxed": 6, "with_hse06": 6, "whose_relaxation_ended_early": 0, "with_crystalline_order": 0}, "run_times": ["a learned potential's quench at 0.5 K/ps in LAMMPS, 4 melts to a run, 4 runs (400 atoms): 4,733 to 9,645 s each on 4 vCPUs (AMD EPYC, Intel Xeon).", "a learned potential's quench of 6 small cells in LAMMPS (80 atoms): 290 s on 4 vCPUs (AMD EPYC).", "r²SCAN-D3 relaxation, 6 runs (79 to 81 atoms): 54 to 207 s each on 16 vCPUs (AMD EPYC).", "r²SCAN-D3 single point, 6 runs (79 to 81 atoms): 11 to 12 s each on 16 vCPUs (AMD EPYC).", "HSE06 single point, 6 runs (79 to 81 atoms): 18 to 25 s each on 16 vCPUs (AMD EPYC)."]}